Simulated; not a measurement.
{"formula": "Bi4Cu4S9", "space_group": "Pnma", "property": "spin–orbit splittings at the band edges", "method": {"name": "r²SCAN with spin–orbit coupling", "program": "dft", "known_error": "In our tests on 11 semiconductors with no atom heavier than tellurium, r²SCAN's split-off energies were typically 5% under the measured ones (in Carrier and Wei, arXiv:cond-mat/0403409), while its gaps are usually too narrow, and its spin splittings have had only one test against measurement (Sakano et al., arXiv:1205.3005)."}, "notes": ["The bands, and so the gap, were made self-consistent with spin–orbit coupling, with no atom moved.", "The crystal has an inversion, which with time reversal keeps every level twofold, so no band's spins are split.", "Coordinates of k are in the reciprocal axes of the conventional cell.", "The remaining notes are on the crystal's structure and ground state.", "The ground state's band edges weren't searched for again with spin–orbit coupling, so its gap with that may be too wide. The ground state's two gaps alone don't show whether spin–orbit coupling has inverted the bands.", "r²SCAN puts Cu's and Ag's filled d levels too high, so such a compound's gap is typically 0.6 to 1.1 eV too narrow, and can close.", "With spin–orbit coupling a gap in r²SCAN is usually too narrow, unless the bands are inverted, so it needn't be nearer the real one than the gap without."], "caution": "Some of these results are doubtful; see the notes after them.", "structure": {"cell": {"a": 31.896, "b": 3.924, "c": 11.616}, "sites": [["Bi", "4c", 0.0275, 0.25, 0.1302], ["Bi", "4c", 0.2205, 0.25, 0.8524], ["Bi", "4c", 0.3918, 0.25, 0.2644], ["Bi", "4c", 0.4097, 0.25, 0.896], ["Cu", "4c", 0.0153, 0.25, 0.5816], ["Cu", "4c", 0.1362, 0.25, 0.1122], ["Cu", "4c", 0.1947, 0.25, 0.5657], ["Cu", "4c", 0.3053, 0.25, 0.6575], ["S", "4c", 0.0203, 0.25, 0.3691], ["S", "4c", 0.0303, 0.25, 0.8842], ["S", "4c", 0.0857, 0.25, 0.6089], ["S", "4c", 0.1435, 0.25, 0.9195], ["S", "4c", 0.154, 0.25, 0.4027], ["S", "4c", 0.1899, 0.25, 0.2473], ["S", "4c", 0.2628, 0.25, 0.5068], ["S", "4c", 0.3165, 0.25, 0.1733], ["S", "4c", 0.4023, 0.25, 0.6683]], "relaxed_in": "r²SCAN", "starting_structure": "a measured one from the Crystallography Open Database"}, "values": {"r²SCAN_gap_without_the_coupling_eV": 0.94, "r²SCAN_gap_with_the_coupling_eV": 0.46, "valence_top_at": "near k = (0, 0, 0.25)", "conduction_bottom_at": "Γ", "valence_spin_splitting_meV": 0, "valence_spin_splitting_coefficient_α_eV_Å": 0, "conduction_spin_splitting_meV": 0, "conduction_spin_splitting_coefficient_α_eV_Å": 0}, "ground_state": {"method": "r²SCAN", "program": "dft", "energy_above_hull_meV_per_atom": 17, "magnetic_order": "none"}, "notes_on_the_results": {"notes": ["In so narrow a gap the coupling may have inverted the bands, which this calculation doesn't check.", "Without the coupling, neither edge is a threefold level that lies clear of the other bands, so no split-off energy is given.", "The remaining notes are on the crystal's structure and ground state.", "Learned potentials relaxed some other structures of this formula and put them higher, and DFT didn't calculate them, so one may still be lower."]}, "run_times": {"this_property": ["r²SCAN+SOC single point with band energies (68 atoms, 21 k-points, with a search for the band edges over many further k-points): 3.1 min on 16 vCPUs (AMD EPYC)."]}}